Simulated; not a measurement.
{"title": "GeH₃SiH₃(g) + H* → GeH₃* + SiH₄(g), at a surface Si atom on H-covered Si(001)-2×1", "sort": "exchange with a surface group", "process": "epitaxy on Si from the vapour, or its doping, pretreatment or contamination", "equation": "GeH₃SiH₃(g) + H* → GeH₃* + SiH₄(g)", "surface": "H-covered Si(001)-2×1: rows of dimers, eight to a cell. Each dangling bond bears H. The site is a surface Si atom. In the equation, * marks a group on the surface.", "molecules": ["germylsilane"], "series": [{"series": "exchange with a surface group, as the reaction changes (crystal: Si; face: (001)-2×1; cover of the other sites: H; at a surface Si atom)", "what_changes": "the reaction", "here": "GeH₃SiH₃(g) + H* → GeH₃* + SiH₄(g)"}, {"series": "exchange with a surface group, as the crystal changes (reaction: GeH₃SiH₃(g) + H* → GeH₃* + SiH₄(g); face: (001)-2×1; cover of the other sites: H)", "what_changes": "the crystal", "here": "Si, at a surface Si atom"}, {"series": "exchange with a surface group, as the face changes (reaction: GeH₃SiH₃(g) + H* → GeH₃* + SiH₄(g); crystal: Si; cover of the other sites: H; at a surface Si atom)", "what_changes": "the face", "here": "(001)-2×1"}, {"series": "exchange with a surface group, as the site's atoms change (reaction: GeH₃SiH₃(g) + H* → GeH₃* + SiH₄(g); crystal: Si; face: (001)-2×1; cover of the other sites: H)", "what_changes": "the site's atoms", "here": "at a surface Si atom"}], "method": {"slab": "The slab has 7 atomic layers, and was built at the bulk's r²SCAN+rVV10 lattice constants. Its lowest two layers are held, as is the underside's ending of H. The top's reconstruction and cover were chosen, and weren't tested against others. For this record DFT relaxed all but the 64 held atoms of the slab's 160 (Si₁₁₂H₄₈), in a periodic cell of 15.37 by 15.37 Å at 90° (2.36 nm²) that is 30 Å high. Any DFT that went into making the slab beforehand, as for its lattice constants, was done in our DFT code, another plane-wave PAW code.", "dft": "Plane-wave PAW DFT in VASP 6.6.1, with a cutoff of 500 eV, the single k-point (0.25, 0.25), Gaussian smearing of 0.02 eV and a dipole correction. Each gas is one molecule in a box, at the same cutoff. The PAW datasets are VASP's Ge_d, H_GW and Si, whose projectors are applied in real space on slabs. Structures were converged on r²SCAN+rVV10's own forces, to 0.03 eV/Å unless a doubt says otherwise, by our optimiser, in which a learned potential only chooses the next point. Each energy is then a single point from a fresh start, with its total moment held at a whole number. Where a closed shell on a slab had orbitals that polarise easily, or a narrow gap, a start with opposed moments was tried too, and a triplet if that won, if the gap was narrow or, in r²SCAN+rVV10, if one atom had filled and empty levels close together. A molecule with a small gap was tried at other total moments. Other methods began from r²SCAN+rVV10's moments, and on a slab kept an open shell's total. The lowest state is given, and that search can miss a lower one. The values in HSE06-D3(BJ), rev-vdW-DF2 and RPBE are such single points on r²SCAN+rVV10's structures, and not those methods' own minima or saddles. RPBE has no dispersion term, so can put a state that dispersion binds, as it does a large adsorbed molecule, far too high. Short launches in RPBE start each run, seed its spins, and print the charges of r²SCAN+rVV10's orbitals, which they then hold still. Their energies and forces, of which VASP can warn, aren't used.", "search": "Paths were searched with the potential PET-MAD (PET-MAD-S 1.6, learned from r²SCAN without spin), with D3(BJ) added. From 2 choices of reacting atoms it relaxed 112 poses with the bonds half made, tried to climb from 17 of them to saddles, and drove the bonds from 10 other starts, and found 4 paths, repeats included. The choices were of these sorts: the two bonds swap partners; the molecule's Ge atom gives one of its own H atoms to the leaving group, and takes the surface's. 3 of the lowest paths were then tried in DFT. The record gives one that runs downhill from the gas if there is one, and otherwise the lowest, preferring those without side reactions. Each saddle has a negative curvature in DFT, and was followed down on both sides. A lower path, or another reaction altogether, may exist. Any barrier between the gas and the path's start wasn't searched for in DFT.", "clusters": "A value “on a cluster” is the slab's in HSE06-D3(BJ), plus the named method's less HSE06-D3(BJ)'s on H16GeSi5, which is cut from each structure around the reacting atoms, with H on its 8 cut bonds. A gas is its own cluster. Those runs are PySCF's, all-electron and scalar-relativistic (X2C), with density fitting and no counterpoise correction. The functionals are in x2c-TZVPPall with added diffuse functions, and the VV10 and rVV10 terms are evaluated on densities that were converged without them. CCSD(T) is on restricted Hartree–Fock orbitals in x2c-TZVPPall, with a frozen core, and without the empty natural orbitals that MP2 and HSE06 hardly fill. MP2 adds those orbitals and the step to x2c-QZVPPall with diffuse functions, without extrapolating. Whatever the cluster leaves out, such as most of a molecule's binding by dispersion, stays the hybrid's. As a test of the cut, the change from r²SCAN+rVV10 to HSE06-D3(BJ) in the barrier differs by 0.06 eV between cluster and slab, or 4% of that value. In six other cases, ωB97M-V's values on a cluster lay a mean 0.07 eV (6%) from its values on the whole slab in our DFT code, mostly binding more, and 0.19 eV (25%) for one adsorption.", "zero_point_terms": "They are harmonic, from the vibrations of 14 atoms at and around the reacting bonds, with all the others held. Each is for r²SCAN+rVV10's own states, and needn't suit a method whose value is between others. DFT's are from central differences of 0.03 Å, which soften the turning of an X–H, so that a free H₂'s or HF's reads up to about 200i cm⁻¹. "}, "known_errors": ["This sort of step hasn't been checked against measurements. Where 17 of our saddles' energies from the gas were set against experiments, mostly for small molecules on silicon and metals, r²SCAN+rVV10 was off by 0.38 eV on average (70% of their mean size), and too low in 16. On the same structures the error was 0.30 eV (55%) in rev-vdW-DF2, 0.28 eV (51%) in RPBE. These checks, and any counts of repeated searches, are from calculations in our DFT code, another code. On our DFT code's structures for 81 cases, VASP's barriers and energies differed from that code's by a mean 0.016 eV in r²SCAN+rVV10 (1.4% of their mean size), by 0.009 eV or less in HSE06-D3(BJ) and RPBE (under 1%), and by 0.031 eV in rev-vdW-DF2 (3%). In the 38 quickest of 64 cases that were repeated whole, r²SCAN+rVV10's values differed by a median 0.013 eV (1%). But three of those searches ended with another path or site, and had values up to fourfold, or 1.5 eV, apart.", "In 94 random steps of this kind, a second search with two to four times the tries found a path more than 0.1 eV lower, or one with no barrier, in 6, where barriers averaged 1.0 eV. Six slower ones hadn't ended, and neither search can find a mechanism that wasn't among its routes.", "In our DFT code, a finer k-mesh moved barriers and reaction energies by under 0.01 eV on average (under 1%), and by 0.17 eV at most.", "Energies are electronic ones, extrapolated to no smearing, with no zero-point, thermal or entropy terms and no spin–orbit coupling. They hold for this slab and coverage, and the slab's size wasn't varied for this case."], "reacting_bonds": {"site_and_mechanism": "the molecule's Ge atom gives one of its own H atoms to the leaving group, and takes the surface's", "bonds_to_form": ["Ge161–Si11", "Ge161–H159", "H166–Si162"], "bonds_to_break": ["Ge161–Si162", "Ge161–H166", "Si11–H159"]}, "outcome": "Three saddles were found on the path.", "values": [{"quantity": "barrier", "definition": "The energy of saddle 1 less that of the adsorbed complex. It's the path's largest rise from a minimum to a later saddle. The path itself starts 0.06 eV above the latter, and no barrier between those two was calculated.", "eV": {"r²SCAN+rVV10": 1.56, "CCSD(T) on a cluster": 1.73, "HSE06-D3(BJ)": 1.66, "rev-vdW-DF2": 1.46, "RPBE": 1.28, "ωB97M-V on a cluster": 1.71}, "agreement": "The slab's 3 methods with dispersion span 0.20 eV, or 13% of r²SCAN+rVV10's value.", "zero_point_term_to_add_eV": {"r²SCAN+rVV10": -0.07}}, {"quantity": "saddle's energy from the gas", "definition": "The energy of saddle 1 less that of the reactants apart. It's negative where the saddle lies below the gas's level.", "eV": {"r²SCAN+rVV10": 1.2, "CCSD(T) on a cluster": 1.24, "HSE06-D3(BJ)": 1.13, "rev-vdW-DF2": 1.08, "RPBE": 1.65, "ωB97M-V on a cluster": 1.21}, "agreement": "The slab's 3 methods with dispersion agree on the sign, and span 0.12 eV, or 10% of r²SCAN+rVV10's value. RPBE, without dispersion, has the same sign as r²SCAN+rVV10.", "zero_point_term_to_add_eV": {"r²SCAN+rVV10": -0.04}}, {"quantity": "reverse barrier", "definition": "The energy of saddle 1 less that of the path's end. It's the largest such rise on the way back from the path's end.", "eV": {"r²SCAN+rVV10": 1.64, "CCSD(T) on a cluster": 1.86, "HSE06-D3(BJ)": 1.74, "rev-vdW-DF2": 1.56, "RPBE": 1.61, "ωB97M-V on a cluster": 1.8}, "agreement": "The slab's 3 methods with dispersion span 0.18 eV, or 11% of r²SCAN+rVV10's value.", "zero_point_term_to_add_eV": {"r²SCAN+rVV10": -0.04}}, {"quantity": "largest rise", "definition": "Each method's own largest rise from one state to a later one, between the reactants and the products, among the states that it calculated. In r²SCAN+rVV10 it's from the adsorbed complex to saddle 1.", "eV": {"r²SCAN+rVV10": 1.56, "CCSD(T) on a cluster": 1.73, "HSE06-D3(BJ)": 1.66, "rev-vdW-DF2": 1.46, "RPBE": 1.65, "ωB97M-V on a cluster": 1.71}, "agreement": "The slab's 3 methods with dispersion span 0.20 eV, or 13% of r²SCAN+rVV10's value.", "zero_point_term_to_add_eV": {"r²SCAN+rVV10": -0.07}}, {"quantity": "adsorption energy", "definition": "The energy of the adsorbed complex less that of the reactants apart. It's negative where the gas binds, before it reacts. Only places near the reacting sites were searched.", "eV": {"r²SCAN+rVV10": -0.36, "CCSD(T) on a cluster": -0.49, "HSE06-D3(BJ)": -0.53, "rev-vdW-DF2": -0.38, "RPBE": 0.37, "ωB97M-V on a cluster": -0.5}, "agreement": "The slab's 3 methods with dispersion agree on the sign, and span 0.17 eV, or 47% of r²SCAN+rVV10's value. RPBE, without dispersion, has the opposite sign to r²SCAN+rVV10.", "zero_point_term_to_add_eV": {"r²SCAN+rVV10": 0.03}}, {"quantity": "reaction energy", "definition": "The energy of the products apart less that of the reactants apart. It's negative where the step releases energy. The surface after was relaxed from this path's end, and may not be in its lowest form.", "eV": {"r²SCAN+rVV10": -0.29, "CCSD(T) on a cluster": -0.4, "HSE06-D3(BJ)": -0.39, "rev-vdW-DF2": -0.32, "RPBE": -0.09, "ωB97M-V on a cluster": -0.37}, "agreement": "The slab's 3 methods with dispersion agree on the sign, and span 0.10 eV, or 34% of r²SCAN+rVV10's value. RPBE, without dispersion, has the same sign as r²SCAN+rVV10.", "zero_point_term_to_add_eV": {"r²SCAN+rVV10": -0.02}}, {"quantity": "reaction energy before anything leaves", "definition": "The energy of the path's end less that of the reactants apart.", "eV": {"r²SCAN+rVV10": -0.44, "CCSD(T) on a cluster": -0.61, "HSE06-D3(BJ)": -0.62, "rev-vdW-DF2": -0.48, "RPBE": 0.03, "ωB97M-V on a cluster": -0.59}, "agreement": "The slab's 3 methods with dispersion agree on the sign, and span 0.18 eV, or 41% of r²SCAN+rVV10's value.", "zero_point_term_to_add_eV": {"r²SCAN+rVV10": 0.01}}, {"quantity": "desorption energy of what leaves", "definition": "The energy of the products apart less that of the path's end. It includes the surface's relaxation afterwards, and no barrier to it was searched for.", "eV": {"r²SCAN+rVV10": 0.15, "CCSD(T) on a cluster": 0.21, "HSE06-D3(BJ)": 0.22, "rev-vdW-DF2": 0.17, "RPBE": -0.12, "ωB97M-V on a cluster": 0.21}, "agreement": "The slab's 3 methods with dispersion agree on the sign, and span 0.07 eV, or 47% of r²SCAN+rVV10's value. RPBE, without dispersion, has the opposite sign to r²SCAN+rVV10.", "zero_point_term_to_add_eV": {"r²SCAN+rVV10": -0.03}}], "rate_constants": {"about": "log₁₀ of rates in s⁻¹ over one saddle at one site, by harmonic transition-state theory. Each takes its method's energies, and r²SCAN+rVV10's quantum vibrations of the atoms that the zero-point terms cover, with those under 50 cm⁻¹ raised to that. The spread is that of the methods with dispersion. It isn't the whole error, since tunnelling, other paths, anharmonic motion and the other atoms' entropy are left out. None is given where a barrier is too low for the theory, or from a molecule that the method binds by under 3kT. They haven't been checked against measurements, and aren't rates of growth or etching.", "tables": [{"of": "From the gas over saddle 1. It's for a free site and an ideal gas at 1 Torr, and holds while adsorbed molecules mostly desorb again. None is given where they would mostly fill the site.", "rates": [{"celsius": 400, "log10_per_second": {"r²SCAN+rVV10": -7.0, "CCSD(T) on a cluster": -7.3, "HSE06-D3(BJ)": -6.4, "rev-vdW-DF2": -6.0, "RPBE": -10.3, "ωB97M-V on a cluster": -7.0}, "spread_in_decades": 1.3}, {"celsius": 600, "log10_per_second": {"r²SCAN+rVV10": -4.7, "CCSD(T) on a cluster": -5.0, "HSE06-D3(BJ)": -4.3, "rev-vdW-DF2": -4.0, "RPBE": -7.3, "ωB97M-V on a cluster": -4.8}, "spread_in_decades": 1.0}, {"celsius": 800, "log10_per_second": {"r²SCAN+rVV10": -3.3, "CCSD(T) on a cluster": -3.5, "HSE06-D3(BJ)": -2.9, "rev-vdW-DF2": -2.7, "RPBE": -5.4, "ωB97M-V on a cluster": -3.3}, "spread_in_decades": 0.8}, {"celsius": 1000, "log10_per_second": {"r²SCAN+rVV10": -2.3, "CCSD(T) on a cluster": -2.4, "HSE06-D3(BJ)": -2.0, "rev-vdW-DF2": -1.8, "RPBE": -4.0, "ωB97M-V on a cluster": -2.3}, "spread_in_decades": 0.6}]}, {"of": "From the adsorbed complex over saddle 1. The molecule can desorb instead, so this doesn't rank gases by how readily they react.", "rates": [{"celsius": 400, "log10_per_second": {"r²SCAN+rVV10": 1.8, "CCSD(T) on a cluster": 0.5, "HSE06-D3(BJ)": 1.0, "rev-vdW-DF2": 2.5, "RPBE": null, "ωB97M-V on a cluster": 0.6}, "spread_in_decades": 2.0}, {"celsius": 600, "log10_per_second": {"r²SCAN+rVV10": 4.4, "CCSD(T) on a cluster": 3.4, "HSE06-D3(BJ)": 3.8, "rev-vdW-DF2": 4.9, "RPBE": null, "ωB97M-V on a cluster": 3.5}, "spread_in_decades": 1.5}, {"celsius": 800, "log10_per_second": {"r²SCAN+rVV10": 6.0, "CCSD(T) on a cluster": 5.2, "HSE06-D3(BJ)": 5.5, "rev-vdW-DF2": 6.5, "RPBE": null, "ωB97M-V on a cluster": 5.3}, "spread_in_decades": 1.3}, {"celsius": 1000, "log10_per_second": {"r²SCAN+rVV10": null, "CCSD(T) on a cluster": 6.5, "HSE06-D3(BJ)": 6.7, "rev-vdW-DF2": 7.5, "RPBE": null, "ωB97M-V on a cluster": 6.5}}]}, {"of": "Backwards from the path's end over saddle 1. The molecule can desorb instead, so this doesn't rank gases by how readily they react.", "rates": [{"celsius": 400, "log10_per_second": {"r²SCAN+rVV10": null, "CCSD(T) on a cluster": -2.4, "HSE06-D3(BJ)": -1.5, "rev-vdW-DF2": null, "RPBE": null, "ωB97M-V on a cluster": -1.9}}]}]}, "notes": ["Where two minima follow each other on the path, the saddle between them wasn't located. They can differ in conformation or in bonding.", "HSE06-D3(BJ)'s exact exchange is on VASP's coarser grid (PRECFOCK = Fast). "], "states": {"about": "All of these are r²SCAN+rVV10's, unless a key names another method. An atom's number is its place in the cell, and a bonded neighbour is any atom within about 1.3 times the sum of the covalent radii, which at a saddle can be a mere contact. Energies count from the surface before the step, with any arriving gas far away. An imaginary wavenumber is from DFT's curvature along a direction that the optimiser's model gave, so its size is roughly a lower limit. Stiff vibrations are the harmonic ones above 1300 cm⁻¹, of the atoms around the reacting bonds alone. A slab's gap and edges are those of the whole thin slab at its k-points, surface states and underside included, so they aren't the material's own. Those points omit Γ, so they can overstate even the slab's gap, and serve only to compare states. Where a molecule has no bound empty level, its LUMO is a state of its box. The dipole is the whole cell's, and is positive where its positive end is on top. Bader's charges are left out where their basins were doubtful, and on a slab with covalent bonds between like atoms, where their signs can mislead. Hirshfeld's are on another scale, and are usually several times smaller. ", "in_order": [{"state": "the surface before the step", "is": "a minimum", "lengths_Å": {"Si11–H159": 1.49}, "stiff_vibrations_per_cm": [2153, 2159], "bonded_neighbours_Å": {"Si11": "H159 1.49, Si23 2.35, Si27 2.36, Si12 2.41", "H159": "Si11 1.49"}, "hirshfeld_charges_e": {"Si11": 0.07, "H159": -0.07}, "gap_eV": {"r²SCAN+rVV10": 1.97, "HSE06-D3(BJ)": 2.4}, "band_edges_from_the_vacuum_eV": {"r²SCAN+rVV10": {"highest_filled": -5.38, "lowest_empty": -3.4}, "HSE06-D3(BJ)": {"highest_filled": -5.62, "lowest_empty": -3.21}}, "dipole_e_Å": 0.21}, {"state": "the arriving gas", "is": "a molecule of GeSiH₆", "lengths_Å": {"H166–Si162": 3.24, "Ge161–Si162": 2.36, "Ge161–H166": 1.53}, "stiff_vibrations_per_cm": [2130, 2144, 2145, 2215, 2228, 2229], "bonded_neighbours_Å": {"Ge161": "H167 1.53, H166 1.53, H168 1.53, Si162 2.36", "Si162": "H164 1.48, H165 1.48, H163 1.48, Ge161 2.36", "H166": "Ge161 1.53"}, "hirshfeld_charges_e": {"Ge161": 0.18, "Si162": 0.23, "H166": -0.06}, "homo_lumo_gap_eV": {"r²SCAN+rVV10": 7.08, "HSE06-D3(BJ)": 7.29}}, {"state": "the adsorbed complex", "is": "a minimum off the path, the lowest that was found with the gas whole, which may lie at another site", "energy_eV": -0.36, "lengths_Å": {"H166–Si162": 3.26, "Ge161–Si162": 2.38, "Ge161–H166": 1.53, "Ge161–H154": 2.87, "Si162–H154": 2.83}, "stiff_vibrations_per_cm": [2105, 2123, 2130, 2153, 2159, 2192, 2210, 2218], "bonded_neighbours_Å": {"H154": "Si10 1.49", "Ge161": "H166 1.53, H167 1.53, H168 1.53, Si162 2.38", "Si162": "H163 1.48, H164 1.48, H165 1.49, Ge161 2.38", "H166": "Ge161 1.53"}, "hirshfeld_charges_e": {"H154": -0.07, "Ge161": 0.17, "Si162": 0.21, "H166": -0.06}, "gap_eV": {"r²SCAN+rVV10": 1.97, "HSE06-D3(BJ)": 2.41}, "dipole_e_Å": 0.21}, {"state": "the path's start", "is": "a minimum", "energy_eV": -0.3, "lengths_Å": {"Ge161–Si11": 4.31, "Ge161–H159": 3.05, "H166–Si162": 3.22, "Ge161–Si162": 2.37, "Ge161–H166": 1.53, "Si11–H159": 1.49}}, {"state": "saddle 1", "is": "a saddle", "energy_eV": 1.2, "lengths_Å": {"Ge161–Si11": 4.31, "Ge161–H159": 3.08, "H166–Si162": 1.74, "Ge161–Si162": 2.43, "Ge161–H166": 1.72, "Si11–H159": 1.49}, "angles_deg": {"Si162–Ge161–Si11": 83, "H166–Ge161–Si11": 114, "H159–Si11–Ge161": 28, "Si162–Ge161–H159": 83, "H166–Ge161–H159": 121, "Si11–H159–Ge161": 138, "Ge161–Si162–H166": 45, "Ge161–H166–Si162": 89}, "imaginary_wavenumber_per_cm": 245, "stiff_vibrations_per_cm": [1546, 2029, 2059, 2152, 2157, 2160, 2182, 2239], "bonded_neighbours_Å": {"Si11": "H159 1.49, Si23 2.35, Si27 2.35, Si12 2.41", "H159": "Si11 1.49", "Ge161": "H167 1.55, H168 1.55, H166 1.72, Si162 2.43", "Si162": "H165 1.48, H163 1.49, H164 1.49, H166 1.74, Ge161 2.43", "H166": "Ge161 1.72, Si162 1.74"}, "hirshfeld_charges_e": {"Si11": 0.07, "H159": -0.07, "Ge161": 0.1, "Si162": 0.26, "H166": -0.04}, "gap_eV": {"r²SCAN+rVV10": 1.97, "HSE06-D3(BJ)": 2.41}, "dipole_e_Å": 0.15}, {"state": "intermediate 1", "is": "a minimum", "energy_eV": 1.14, "lengths_Å": {"Ge161–Si11": 4.29, "Ge161–H159": 2.98, "H166–Si162": 1.57, "Ge161–Si162": 2.67, "Ge161–H166": 1.81, "Si11–H159": 1.49}}, {"state": "intermediate 2", "is": "a minimum", "energy_eV": 1.13, "lengths_Å": {"Ge161–Si11": 3.89, "Ge161–H159": 3.05, "H166–Si162": 1.54, "Ge161–Si162": 2.8, "Ge161–H166": 1.87, "Si11–H159": 1.49}}, {"state": "saddle 2", "is": "a saddle", "energy_eV": 1.13, "lengths_Å": {"Ge161–Si11": 3.87, "Ge161–H159": 3.05, "H166–Si162": 1.54, "Ge161–Si162": 2.81, "Ge161–H166": 1.88, "Si11–H159": 1.49}, "angles_deg": {"Si162–Ge161–Si11": 92, "H166–Ge161–Si11": 107, "H159–Si11–Ge161": 47, "Si162–Ge161–H159": 78, "H166–Ge161–H159": 101, "Si11–H159–Ge161": 112, "Ge161–Si162–H166": 39, "Ge161–H166–Si162": 110}, "stiff_vibrations_per_cm": [1863, 1887, 1911, 2107, 2165, 2217, 2259, 2277], "bonded_neighbours_Å": {"Si11": "H159 1.49, Si23 2.35, Si27 2.36, Si12 2.41", "H159": "Si11 1.49", "Ge161": "H167 1.58, H168 1.59, H166 1.88, Si162 2.81", "Si162": "H165 1.47, H164 1.47, H163 1.48, H166 1.54, Ge161 2.81", "H166": "Si162 1.54, Ge161 1.88"}, "hirshfeld_charges_e": {"Si11": 0.07, "H159": -0.07, "Ge161": 0.12, "Si162": 0.32, "H166": -0.04}, "gap_eV": {"r²SCAN+rVV10": 1.97, "HSE06-D3(BJ)": 2.4}, "dipole_e_Å": 0.36}, {"state": "intermediate 3", "is": "a minimum", "energy_eV": 0.9, "lengths_Å": {"Ge161–Si11": 4.2, "Ge161–H159": 3.93, "H166–Si162": 1.49, "Ge161–Si162": 3.76, "Ge161–H166": 2.63, "Si11–H159": 1.49}, "other_bonds_since_the_reactants": "Si12–Ge161 and H160–Ge161 formed"}, {"state": "intermediate 4", "is": "a minimum", "energy_eV": 0.8, "lengths_Å": {"Ge161–Si11": 2.97, "Ge161–H159": 2.32, "H166–Si162": 1.48, "Ge161–Si162": 5.06, "Ge161–H166": 4.69, "Si11–H159": 1.52}, "other_bonds_since_the_reactants": "Si10–Ge161 formed"}, {"state": "saddle 3", "is": "a saddle", "energy_eV": 1.01, "lengths_Å": {"Ge161–Si11": 2.4, "Ge161–H159": 1.7, "H166–Si162": 1.48, "Ge161–Si162": 4.73, "Ge161–H166": 3.74, "Si11–H159": 1.89}, "angles_deg": {"Si162–Ge161–Si11": 151, "H166–Ge161–Si11": 164, "H159–Si11–Ge161": 45, "Si162–Ge161–H159": 146, "H166–Ge161–H159": 143, "Si11–H159–Ge161": 84, "Ge161–Si162–H166": 41, "Ge161–H166–Si162": 124}, "imaginary_wavenumber_per_cm": 443, "stiff_vibrations_per_cm": [1560, 2052, 2087, 2154, 2223, 2233, 2238, 2242], "bonded_neighbours_Å": {"Si11": "H159 1.89, Si23 2.35, Si27 2.35, Si12 2.45, Ge161 2.40", "H159": "Ge161 1.70, Si11 1.89", "Ge161": "H167 1.54, H168 1.54, H159 1.70, Si11 2.40", "Si162": "H164 1.48, H163 1.48, H166 1.48, H165 1.48", "H166": "Si162 1.48"}, "hirshfeld_charges_e": {"Si11": 0.06, "H159": -0.05, "Ge161": 0.09, "Si162": 0.29, "H166": -0.07}, "gap_eV": {"r²SCAN+rVV10": 1.85, "HSE06-D3(BJ)": 2.25}, "dipole_e_Å": 0.18}, {"state": "the path's end", "is": "a minimum", "energy_eV": -0.44, "lengths_Å": {"Ge161–Si11": 2.37, "Ge161–H159": 1.53, "H166–Si162": 1.48, "Ge161–Si162": 5.81, "Ge161–H166": 6.08, "Si11–H159": 3.25}, "stiff_vibrations_per_cm": [2111, 2129, 2131, 2151, 2225, 2234, 2238, 2241], "bonded_neighbours_Å": {"Si11": "Si27 2.36, Si23 2.36, Si12 2.41, Ge161 2.37", "H159": "Ge161 1.53", "Ge161": "H168 1.53, H159 1.53, H167 1.53, Si11 2.37", "Si162": "H164 1.48, H166 1.48, H163 1.48, H165 1.48", "H166": "Si162 1.48"}, "hirshfeld_charges_e": {"Si11": 0.01, "H159": -0.06, "Ge161": 0.17, "Si162": 0.28, "H166": -0.07}, "gap_eV": {"r²SCAN+rVV10": 1.97, "HSE06-D3(BJ)": 2.41}, "dipole_e_Å": 0.22}, {"state": "the surface after the step", "is": "a minimum", "lengths_Å": {"Ge161–Si11": 2.37, "Ge161–H159": 1.53, "Si11–H159": 3.25}, "stiff_vibrations_per_cm": [2112, 2131, 2132, 2151], "bonded_neighbours_Å": {"Si11": "Si27 2.36, Si23 2.36, Si12 2.41, Ge161 2.37", "H159": "Ge161 1.53", "Ge161": "H159 1.53, H168 1.53, H167 1.53, Si11 2.37"}, "hirshfeld_charges_e": {"Si11": 0.01, "H159": -0.06, "Ge161": 0.17}, "gap_eV": {"r²SCAN+rVV10": 1.97, "HSE06-D3(BJ)": 2.41}, "band_edges_from_the_vacuum_eV": {"r²SCAN+rVV10": {"highest_filled": -5.39, "lowest_empty": -3.41}, "HSE06-D3(BJ)": {"highest_filled": -5.63, "lowest_empty": -3.22}}, "dipole_e_Å": 0.2}, {"state": "the leaving gas", "is": "a molecule of SiH₄", "lengths_Å": {"H166–Si162": 1.48}, "stiff_vibrations_per_cm": [2232, 2242, 2243, 2244], "bonded_neighbours_Å": {"Si162": "H164 1.48, H163 1.48, H165 1.48, H166 1.48", "H166": "Si162 1.48"}, "hirshfeld_charges_e": {"Si162": 0.29, "H166": -0.07}, "homo_lumo_gap_eV": {"r²SCAN+rVV10": 8.75, "HSE06-D3(BJ)": 9.02}}]}, "structures": {"about": "Positions in Å of the reacting groups and the atoms that hold them, with the vacuum along +z. The slab is periodic in its plane, so two bonded atoms may be printed a cell apart. The minima and saddles are r²SCAN+rVV10's.", "the path's start": "Si11 8.41 7.68 14.97; Si12 10.81 7.69 14.98; Si23 7.80 5.76 13.75; Si27 7.80 9.61 13.77; H159 7.87 7.65 16.36; Ge161 7.86 9.27 18.94; Si162 5.86 9.99 17.89; H163 5.73 11.46 18.03; H164 5.86 9.64 16.44; H165 4.70 9.34 18.53; H166 7.95 9.87 20.34; H167 7.90 7.75 19.07; H168 9.09 9.72 18.15", "saddle 1": "Si11 8.40 7.68 14.98; Si12 10.81 7.69 14.98; Si23 7.80 5.76 13.75; Si27 7.80 9.61 13.77; H159 7.87 7.66 16.37; Ge161 7.94 9.45 18.88; Si162 5.95 10.44 17.88; H163 5.70 11.88 17.60; H164 5.87 9.76 16.56; H165 4.93 9.95 18.83; H166 7.27 11.04 18.84; H167 7.90 9.68 20.41; H168 9.24 10.16 18.43", "saddle 2": "Si11 8.39 7.67 14.97; Si12 10.80 7.68 14.98; Si23 7.80 5.76 13.74; Si27 7.79 9.61 13.78; H159 7.83 7.61 16.35; Ge161 9.64 8.99 18.38; Si162 7.14 10.13 18.96; H163 6.54 11.49 18.95; H164 6.63 9.34 17.83; H165 6.93 9.49 20.27; H166 8.62 10.52 18.78; H167 10.69 10.07 18.88; H168 9.57 9.63 16.93", "saddle 3": "Si11 8.32 7.69 14.94; Si12 10.77 7.69 14.98; Si23 7.79 5.75 13.73; Si27 7.80 9.63 13.72; H159 8.45 7.43 16.80; Ge161 6.77 7.66 16.76; Si162 2.98 9.38 19.01; H163 2.07 9.33 20.19; H164 3.91 10.52 19.15; H165 2.17 9.55 17.78; H166 3.75 8.12 18.93; H167 6.61 6.31 17.48; H168 6.92 8.76 17.83", "the path's end": "Si11 8.41 7.69 14.98; Si12 10.81 7.69 14.97; Si23 7.80 5.76 13.76; Si27 7.80 9.61 13.75; H159 7.94 6.45 17.95; Ge161 7.61 7.75 17.21; Si162 2.18 9.18 18.69; H163 1.45 10.02 19.67; H164 3.64 9.29 18.94; H165 1.88 9.66 17.32; H166 1.75 7.77 18.82; H167 6.10 7.96 17.25; H168 8.28 8.90 17.96"}, "run_times": ["relaxations with the learned potential PET-MAD and D3(BJ) (160 atoms): 34 s on 8 vCPUs (AMD EPYC).", "search for the step's paths with the learned potential PET-MAD and D3(BJ) (168 atoms): 5,587 s on 16 vCPUs (AMD EPYC).", "single points of a molecule or a capped cluster in HSE06-D3(BJ), ωB97M-V, r²SCAN+rVV10, in a triple-zeta basis, in PySCF, 9 runs (5 to 22 atoms): 30 to 291 s each on 8 vCPUs (AMD EPYC, Intel Xeon).", "CCSD(T) of a molecule or a capped cluster in a triple-zeta basis, with MP2 in a quadruple-zeta one, in PySCF, 4 runs (5 to 17 atoms): 16 to 212 s each on 8 vCPUs (AMD EPYC, Intel Xeon).", "CCSD(T) of a molecule or a capped cluster in a triple-zeta basis, with MP2 in a quadruple-zeta one, in PySCF, 5 runs (22 atoms): 382 to 515 s each on 16 vCPUs (AMD EPYC)."]}